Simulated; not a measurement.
{"material": "amorphous Ga₀.₇Al₀.₃O₁.₅ on Ge", "family": "amorphous insulators on silicon, germanium and other cubic channels", "design": {"channel": "Ge", "host": "Ga", "guest": "Al", "share": 0.3, "nitrogen": 0}, "what": "one periodic stack of amorphous Ga₀.₇Al₀.₃O₁.₅ and Ge(001), with two interfaces", "formula": "Al18Ga42Ge88O106", "method": "A stack is periodic, with two abrupt interfaces on Ge(001), and has no native oxide, interlayer, hydrogen or fixed charge. The insulator has just enough extra anions to take the electrons of the faces' cut bonds. The insulator was melted and quenched between the faces by the learned potential PET-MAD, with every mass set to 25 u, under restraints that keep the channel whole, its back bonds free of anions, the anions apart and the film unpolarised. Then r²SCAN relaxed it for up to about eight steps at one k-point, with the channel's inner planes held, and lined up the two sides by the potentials at their atoms. The insulator's edges are medians over 6 cells of the glass alone, which PET-MAD quenched and r²SCAN relaxed. They are from PBE0 with 1/ε∞ of exact exchange, in one snapshot of PET-MAD's zero-point and 300 K vibrations. The channel's edges are HSE06's at r²SCAN's lattice, with the valence edge raised as spin–orbit coupling raises r²SCAN's. The code is our DFT code, but for the channel's lattice and spin–orbit shift and the glass's ε∞, which are VASP's.", "check_against_measurements": {"summary": "This method failed its check, against internal photoemission from one group on 12 channels and photoemission from seven groups on silicon. Between channels, a change in the insulator's conduction edge over the channel's valence edge was 0.68 eV off (root mean square), where 0.5 was allowed and predicting no change gives 0.70. A change of insulator was 0.69 eV off for electrons, against 0.64, and 0.87 for holes, against 0.92. Without silica, both were about twice as far off as predicting no change. Against internal photoemission, the conduction edges of insulators other than silica lay 0.5 eV too low on silicon, on average, and 0.5 eV too high on germanium. Barriers for holes were 0.7 eV too high on average, and Al₂O₃'s and HfO₂'s on silicon 0.9 to 2.3 eV too high. Nine of the alloy channels weren't compared, SiGe among them. The channel's gap, which the barrier for electrons subtracts, is unchecked, as are the density, the permittivity and the bonds.", "properties": {}}, "caveats": ["The potential feels no long-range field, and it sets where the ions near the interface end up, and so the interface's dipole. Melting eight pairs again in r²SCAN moved their mean barriers by up to 0.7 eV, and the standard errors leave that out.", "A stack has a gap if r²SCAN gives it over 0.3 eV at its one k-point. The others are averaged in, and the mean is unsound if they are the majority.", "By our own rule, a cell is partly crystallised if its cations' strongest Bragg peak is over half a perfect crystal's. Glassy ones have 0.15 to 0.4 of it, and some lie between.", "The hybrid's gaps of these glasses can miss those of real films by about 2 eV either way. Silica's is 9.9 eV against a measured 8.9 (Afanas'ev and Stesmans, 2000)."], "this_stack": {"electron_barrier_ev": 0.745, "hole_barrier_ev": 4.014, "r2scan_gap_at_one_k_point_ev": 0.855}, "mean_of_all_stacks": {"electron_barrier_ev": 0.744, "hole_barrier_ev": 4.016, "percent_with_a_gap": 100.0}, "partly_crystallised": false, "strongest_bragg_peak_of_the_cations": 0.267, "mean_atom_of_the_channel_faces": {"bonds_to_insulator_anions": 2.125, "bonds_to_insulator_cations": 0.125, "bonds_along_the_face": 0.0, "share_with_under_four_bonds": 0.0}, "largest_force_left_ev_angstrom": 0.044, "quench_ps": 14.7, "structure_from_learned_potential": {"lattice_angstrom": [[11.361, 0.0, 0.0], [0.0, 11.361, 0.0], [0.0, 0.0, 31.959]], "sites_fractional": [["Ge", 0.0118, 0.0068, 0.4393], ["Ge", 0.2256, 0.2079, 0.4459], ["Ge", 0.0334, 0.5305, 0.4517], ["Ge", 0.2617, 0.7472, 0.4473], ["Ge", 0.513, 0.0047, 0.4389], ["Ge", 0.7394, 0.1907, 0.452], ["Ge", 0.5195, 0.5032, 0.4444], ["Ge", 0.7332, 0.714, 0.4395], ["Ge", 0.1286, 0.373, 0.4065], ["Ge", 0.377, 0.1247, 0.398], ["Ge", 0.1356, 0.8727, 0.4001], ["Ge", 0.3805, 0.6169, 0.4007], ["Ge", 0.6388, 0.3576, 0.4063], ["Ge", 0.8746, 0.1188, 0.3973], ["Ge", 0.6311, 0.8676, 0.3984], ["Ge", 0.8871, 0.6155, 0.4005], ["Ge", 0.9997, 0.2559, 0.3578], ["Ge", 0.2532, 0.9995, 0.3549], ["Ge", 0.0026, 0.75, 0.3568], ["Ge", 0.2474, 0.4961, 0.3577], ["Ge", 0.5034, 0.2545, 0.3571], ["Ge", 0.7497, 0.996, 0.3543], ["Ge", 0.4983, 0.7487, 0.3558], ["Ge", 0.7525, 0.4919, 0.3581], ["Ge", 0.125, 0.125, 0.311], ["Ge", 0.375, 0.375, 0.311], ["Ge", 0.125, 0.625, 0.311], ["Ge", 0.375, 0.875, 0.311], ["Ge", 0.625, 0.125, 0.311], ["Ge", 0.875, 0.375, 0.311], ["Ge", 0.625, 0.625, 0.311], ["Ge", 0.875, 0.875, 0.311], ["Ge", 0.0, 0.0, 0.2666], ["Ge", 0.25, 0.25, 0.2666], ["Ge", 0.0, 0.5, 0.2666], ["Ge", 0.25, 0.75, 0.2666], ["Ge", 0.5, 0.0, 0.2666], ["Ge", 0.75, 0.25, 0.2666], ["Ge", 0.5, 0.5, 0.2666], ["Ge", 0.75, 0.75, 0.2666], ["Ge", 0.125, 0.375, 0.2222], ["Ge", 0.375, 0.125, 0.2222], ["Ge", 0.125, 0.875, 0.2222], ["Ge", 0.375, 0.625, 0.2222], ["Ge", 0.625, 0.375, 0.2222], ["Ge", 0.875, 0.125, 0.2222], ["Ge", 0.625, 0.875, 0.2222], ["Ge", 0.875, 0.625, 0.2222], ["Ge", 0.0, 0.25, 0.1777], ["Ge", 0.25, 0.0, 0.1777], ["Ge", 0.0, 0.75, 0.1777], ["Ge", 0.25, 0.5, 0.1777], ["Ge", 0.5, 0.25, 0.1777], ["Ge", 0.75, 0.0, 0.1777], ["Ge", 0.5, 0.75, 0.1777], ["Ge", 0.75, 0.5, 0.1777], ["Ge", 0.125, 0.125, 0.1333], ["Ge", 0.375, 0.375, 0.1333], ["Ge", 0.125, 0.625, 0.1333], ["Ge", 0.375, 0.875, 0.1333], ["Ge", 0.625, 0.125, 0.1333], ["Ge", 0.875, 0.375, 0.1333], ["Ge", 0.625, 0.625, 0.1333], ["Ge", 0.875, 0.875, 0.1333], ["Ge", 0.0069, 0.9979, 0.0864], ["Ge", 0.2522, 0.2491, 0.0882], ["Ge", 0.9979, 0.5051, 0.0889], ["Ge", 0.2538, 0.7476, 0.0856], ["Ge", 0.5037, 0.0044, 0.0881], ["Ge", 0.7519, 0.2461, 0.0888], ["Ge", 0.4998, 0.5021, 0.0881], ["Ge", 0.7522, 0.7502, 0.0869], ["Ge", 0.132, 0.3869, 0.048], ["Ge", 0.3847, 0.1344, 0.0429], ["Ge", 0.1401, 0.8822, 0.0389], ["Ge", 0.3721, 0.6144, 0.0397], ["Ge", 0.6267, 0.3734, 0.0465], ["Ge", 0.8841, 0.1302, 0.0438], ["Ge", 0.6351, 0.8858, 0.0438], ["Ge", 0.881, 0.6282, 0.0409], ["Ge", 0.0095, 0.2679, 0.0043], ["Ge", 0.2974, 0.992, 0.9948], ["Ge", 0.0176, 0.7469, 0.9966], ["Ge", 0.2398, 0.4842, 0.9911], ["Ge", 0.4781, 0.2891, 0.9981], ["Ge", 0.7861, 0.9899, 0.9975], ["Ge", 0.4972, 0.7627, 0.0055], ["Ge", 0.7695, 0.4745, 0.0009], ["O", 0.8704, 0.3654, 0.642], ["O", 0.9017, 0.3799, 0.9778], ["O", 0.0246, 0.6938, 0.6483], ["O", 0.0443, 0.1778, 0.6507], ["O", 0.7895, 0.743, 0.4891], ["O", 0.5942, 0.9715, 0.9233], ["O", 0.7747, 0.491, 0.8426], ["O", 0.6603, 0.9431, 0.6189], ["O", 0.692, 0.9517, 0.8404], ["O", 0.4652, 0.454, 0.4921], ["O", 0.6154, 0.6419, 0.5574], ["Al", 0.2569, 0.3315, 0.8277], ["Al", 0.6757, 0.246, 0.7537], ["O", 0.7465, 0.1079, 0.7592], ["O", 0.5636, 0.8769, 0.5225], ["Al", 0.9418, 0.1597, 0.8686], ["Ga", 0.1478, 0.3398, 0.7328], ["Al", 0.8855, 0.0315, 0.7318], ["Ga", 0.0245, 0.0152, 0.6493], ["Ga", 0.4323, 0.9494, 0.7208], ["Ga", 0.204, 0.5069, 0.5871], ["O", 0.9741, 0.9718, 0.891], ["Al", 0.4896, 0.6564, 0.5917], ["O", 0.433, 0.846, 0.9017], ["O", 0.2877, 0.2484, 0.4936], ["Ga", 0.7146, 0.6385, 0.6688], ["O", 0.224, 0.4973, 0.5298], ["Al", 0.7232, 0.0114, 0.894], ["O", 0.2021, 0.6717, 0.5814], ["Ga", 0.0572, 0.5812, 0.7595], ["Al", 0.4604, 0.3894, 0.6017], ["O", 0.6662, 0.5825, 0.723], ["O", 0.9091, 0.2705, 0.8232], ["Ga", 0.6323, 0.5557, 0.8559], ["O", 0.447, 0.085, 0.8679], ["O", 0.0788, 0.5868, 0.8182], ["Ga", 0.9065, 0.395, 0.9186], ["O", 0.6611, 0.7786, 0.7897], ["Al", 0.0773, 0.9667, 0.8521], ["O", 0.8091, 0.031, 0.9444], ["O", 0.9969, 0.2883, 0.7332], ["Ga", 0.4307, 0.3764, 0.7024], ["O", 0.8797, 0.7295, 0.8316], ["O", 0.1745, 0.4451, 0.9382], ["O", 0.3113, 0.469, 0.8381], ["O", 0.6523, 0.1963, 0.6465], ["O", 0.4552, 0.7339, 0.7392], ["O", 0.2744, 0.0945, 0.7884], ["O", 0.6149, 0.4159, 0.5996], ["O", 0.7924, 0.1708, 0.5846], ["Ga", 0.2289, 0.6013, 0.8387], ["O", 0.6175, 0.6194, 0.4578], ["O", 0.7642, 0.3378, 0.9017], ["Ga", 0.3005, 0.8107, 0.8754], ["O", 0.8888, 0.976, 0.6211], ["Ga", 0.2431, 0.5758, 0.7004], ["O", 0.5534, 0.4252, 0.878], ["Al", 0.4098, 0.8743, 0.5194], ["Ga", 0.3123, 0.7604, 0.7678], ["O", 0.8692, 0.5691, 0.6888], ["O", 0.4417, 0.3158, 0.6495], ["O", 0.1946, 0.1357, 0.5817], ["O", 0.4468, 0.0727, 0.6102], ["O", 0.1119, 0.4875, 0.7112], ["Ga", 0.1509, 0.9795, 0.5617], ["O", 0.5802, 0.7273, 0.9616], ["O", 0.0242, 0.0824, 0.7557], ["O", 0.8457, 0.1123, 0.6854], ["O", 0.6443, 0.2982, 0.8061], ["O", 0.5599, 0.2636, 0.9523], ["O", 0.3989, 0.5312, 0.6979], ["Al", 0.705, 0.5275, 0.5762], ["O", 0.4035, 0.2929, 0.5624], ["Ga", 0.795, 0.8466, 0.6147], ["Ga", 0.1576, 0.9918, 0.7667], ["O", 0.4001, 0.5295, 0.5933], ["Ga", 0.4397, 0.7054, 0.6805], ["Ga", 0.5835, 0.6578, 0.7662], ["O", 0.0563, 0.112, 0.8345], ["O", 0.0788, 0.885, 0.8042], ["O", 0.1306, 0.6204, 0.9812], ["O", 0.9233, 0.9284, 0.4738], ["O", 0.7709, 0.3361, 0.724], ["O", 0.408, 0.1015, 0.7008], ["Ga", 0.3944, 0.1814, 0.7556], ["Ga", 0.3042, 0.0983, 0.8479], ["O", 0.9925, 0.9295, 0.6979], ["O", 0.002, 0.2712, 0.9019], ["O", 0.3868, 0.8643, 0.9893], ["O", 0.9122, 0.5156, 0.7758], ["Al", 0.6283, 0.3758, 0.9247], ["O", 0.1175, 0.2065, 0.9706], ["O", 0.2993, 0.3007, 0.7249], ["O", 0.2378, 0.2408, 0.8728], ["Al", 0.5903, 0.8084, 0.9162], ["O", 0.5477, 0.5382, 0.8043], ["Ga", 0.3382, 0.3865, 0.5165], ["Ga", 0.7596, 0.0772, 0.6331], ["Ga", 0.7633, 0.3001, 0.8448], ["O", 0.46, 0.8703, 0.6714], ["O", 0.8307, 0.2113, 0.4952], ["O", 0.5592, 0.6611, 0.6441], ["Ga", 0.0913, 0.6103, 0.9243], ["O", 0.8339, 0.9111, 0.7622], ["Al", 0.9424, 0.882, 0.5256], ["Ga", 0.1585, 0.2852, 0.922], ["O", 0.2217, 0.6349, 0.754], ["O", 0.522, 0.9998, 0.7642], ["O", 0.2752, 0.899, 0.7407], ["O", 0.2263, 0.9544, 0.8652], ["O", 0.4321, 0.7992, 0.5846], ["Al", 0.9551, 0.4279, 0.5476], ["O", 0.2039, 0.3807, 0.6213], ["O", 0.087, 0.8226, 0.5343], ["O", 0.9719, 0.4871, 0.4982], ["Ga", 0.9188, 0.5642, 0.8359], ["Ga", 0.9068, 0.162, 0.5428], ["Al", 0.9015, 0.8831, 0.9297], ["Ga", 0.6742, 0.9658, 0.7829], ["O", 0.3633, 0.3812, 0.9795], ["Ga", 0.8058, 0.4899, 0.7345], ["Ga", 0.9441, 0.7716, 0.6905], ["O", 0.3268, 0.0507, 0.9451], ["Ga", 0.499, 0.917, 0.6163], ["O", 0.3934, 0.2769, 0.8064], ["O", 0.1147, 0.1069, 0.4636], ["O", 0.6171, 0.704, 0.8735], ["O", 0.3208, 0.7351, 0.8236], ["O", 0.5289, 0.2783, 0.7343], ["O", 0.4039, 0.9242, 0.4654], ["O", 0.993, 0.7241, 0.7425], ["O", 0.615, 0.1013, 0.4662], ["Ga", 0.9391, 0.8119, 0.7866], ["Ga", 0.1605, 0.7604, 0.6269], ["O", 0.79, 0.7864, 0.6689], ["Ga", 0.5056, 0.3831, 0.8222], ["O", 0.2056, 0.6804, 0.8899], ["O", 0.8946, 0.875, 0.9877], ["Ga", 0.35, 0.1357, 0.5672], ["O", 0.1384, 0.9205, 0.6186], ["O", 0.8036, 0.4216, 0.5589], ["Ga", 0.7308, 0.7936, 0.8444], ["Al", 0.0163, 0.2156, 0.7886], ["O", 0.2748, 0.7011, 0.6654], ["Ga", 0.9019, 0.2655, 0.6868], ["O", 0.3144, 0.9853, 0.5428], ["O", 0.7841, 0.6012, 0.6157], ["O", 0.8214, 0.8239, 0.5588], ["O", 0.7668, 0.844, 0.9034], ["Ga", 0.1103, 0.2572, 0.6056], ["Ga", 0.496, 0.1632, 0.6562], ["Al", 0.1768, 0.6897, 0.5265], ["O", 0.9928, 0.0235, 0.5461], ["O", 0.6891, 0.4923, 0.9548], ["O", 0.1347, 0.6502, 0.4707], ["O", 0.9695, 0.5307, 0.895], ["Al", 0.4458, 0.0035, 0.9133], ["O", 0.7895, 0.1373, 0.8703], ["O", 0.0085, 0.2842, 0.5588], ["Ga", 0.6807, 0.7764, 0.5291], ["O", 0.3076, 0.7541, 0.5032], ["Ga", 0.7453, 0.3128, 0.6069], ["Ga", 0.9312, 0.5376, 0.6353], ["O", 0.0015, 0.7546, 0.939], ["O", 0.1412, 0.3159, 0.7918], ["O", 0.022, 0.5125, 0.5881]]}, "structure_after_r2scan": {"lattice_angstrom": [[11.361, 0.0, 0.0], [0.0, 11.361, 0.0], [0.0, 0.0, 31.959]], "sites_fractional": [["Ge", 0.0075, 0.0062, 0.4374], ["Ge", 0.223, 0.2011, 0.4462], ["Ge", 0.0207, 0.5219, 0.4517], ["Ge", 0.2441, 0.7337, 0.4446], ["Ge", 0.5101, 0.0099, 0.4356], ["Ge", 0.7321, 0.1954, 0.4495], ["Ge", 0.5172, 0.5073, 0.4464], ["Ge", 0.7276, 0.7196, 0.4406], ["Ge", 0.1267, 0.3699, 0.4079], ["Ge", 0.3727, 0.1266, 0.3964], ["Ge", 0.1317, 0.8716, 0.3996], ["Ge", 0.3785, 0.6145, 0.4011], ["Ge", 0.6338, 0.3624, 0.4071], ["Ge", 0.8714, 0.1205, 0.3968], ["Ge", 0.6276, 0.8684, 0.3979], ["Ge", 0.8815, 0.6175, 0.4017], ["Ge", 0.9988, 0.2551, 0.3572], ["Ge", 0.2515, 0.9974, 0.354], ["Ge", 0.0, 0.7485, 0.3562], ["Ge", 0.2458, 0.4937, 0.3575], ["Ge", 0.5025, 0.2563, 0.3564], ["Ge", 0.749, 0.9951, 0.3536], ["Ge", 0.4963, 0.7476, 0.3554], ["Ge", 0.7504, 0.4925, 0.3578], ["Ge", 0.125, 0.125, 0.311], ["Ge", 0.375, 0.375, 0.311], ["Ge", 0.125, 0.625, 0.311], ["Ge", 0.375, 0.875, 0.311], ["Ge", 0.625, 0.125, 0.311], ["Ge", 0.875, 0.375, 0.311], ["Ge", 0.625, 0.625, 0.311], ["Ge", 0.875, 0.875, 0.311], ["Ge", 0.0, 0.0, 0.2666], ["Ge", 0.25, 0.25, 0.2666], ["Ge", 0.0, 0.5, 0.2666], ["Ge", 0.25, 0.75, 0.2666], ["Ge", 0.5, 0.0, 0.2666], ["Ge", 0.75, 0.25, 0.2666], ["Ge", 0.5, 0.5, 0.2666], ["Ge", 0.75, 0.75, 0.2666], ["Ge", 0.125, 0.375, 0.2222], ["Ge", 0.375, 0.125, 0.2222], ["Ge", 0.125, 0.875, 0.2222], ["Ge", 0.375, 0.625, 0.2222], ["Ge", 0.625, 0.375, 0.2222], ["Ge", 0.875, 0.125, 0.2222], ["Ge", 0.625, 0.875, 0.2222], ["Ge", 0.875, 0.625, 0.2222], ["Ge", 0.0, 0.25, 0.1777], ["Ge", 0.25, 0.0, 0.1777], ["Ge", 0.0, 0.75, 0.1777], ["Ge", 0.25, 0.5, 0.1777], ["Ge", 0.5, 0.25, 0.1777], ["Ge", 0.75, 0.0, 0.1777], ["Ge", 0.5, 0.75, 0.1777], ["Ge", 0.75, 0.5, 0.1777], ["Ge", 0.125, 0.125, 0.1333], ["Ge", 0.375, 0.375, 0.1333], ["Ge", 0.125, 0.625, 0.1333], ["Ge", 0.375, 0.875, 0.1333], ["Ge", 0.625, 0.125, 0.1333], ["Ge", 0.875, 0.375, 0.1333], ["Ge", 0.625, 0.625, 0.1333], ["Ge", 0.875, 0.875, 0.1333], ["Ge", 0.0027, 0.9998, 0.0868], ["Ge", 0.2482, 0.2518, 0.0889], ["Ge", 0.9932, 0.508, 0.0894], ["Ge", 0.2492, 0.7499, 0.086], ["Ge", 0.5003, 0.0065, 0.0886], ["Ge", 0.7475, 0.2488, 0.0895], ["Ge", 0.4952, 0.5049, 0.0884], ["Ge", 0.7498, 0.7518, 0.0877], ["Ge", 0.1217, 0.3849, 0.0486], ["Ge", 0.3761, 0.1336, 0.0435], ["Ge", 0.1299, 0.8805, 0.0389], ["Ge", 0.3627, 0.6144, 0.0399], ["Ge", 0.6176, 0.3717, 0.047], ["Ge", 0.874, 0.1287, 0.0443], ["Ge", 0.6268, 0.8825, 0.045], ["Ge", 0.8724, 0.6275, 0.0406], ["Ge", 0.9964, 0.2674, 0.0054], ["Ge", 0.2865, 0.9893, 0.9974], ["Ge", 0.0061, 0.7466, 0.9969], ["Ge", 0.2278, 0.4823, 0.9923], ["Ge", 0.467, 0.2878, 0.9993], ["Ge", 0.7741, 0.9874, 0.9997], ["Ge", 0.4878, 0.762, 0.0072], ["Ge", 0.7584, 0.4734, 0.002], ["O", 0.8446, 0.3595, 0.6424], ["O", 0.8886, 0.3792, 0.9785], ["O", 0.0055, 0.6877, 0.6481], ["O", 0.0224, 0.1705, 0.65], ["O", 0.7722, 0.7668, 0.4911], ["O", 0.5723, 0.9665, 0.9239], ["O", 0.755, 0.4928, 0.8437], ["O", 0.6349, 0.9395, 0.6208], ["O", 0.6708, 0.9507, 0.841], ["O", 0.4559, 0.4538, 0.493], ["O", 0.5909, 0.6382, 0.5589], ["Al", 0.2347, 0.3272, 0.8276], ["Al", 0.6512, 0.244, 0.7553], ["O", 0.7215, 0.1057, 0.7604], ["O", 0.5304, 0.8704, 0.5317], ["Al", 0.9223, 0.1527, 0.8704], ["Ga", 0.1243, 0.3348, 0.7329], ["Al", 0.8621, 0.0286, 0.7317], ["Ga", 0.0033, 0.0094, 0.6483], ["Ga", 0.4085, 0.9484, 0.721], ["Ga", 0.1826, 0.4972, 0.5836], ["O", 0.9537, 0.974, 0.8921], ["Al", 0.4659, 0.6493, 0.594], ["O", 0.4104, 0.8405, 0.9027], ["O", 0.2931, 0.2291, 0.4944], ["Ga", 0.6943, 0.633, 0.6697], ["O", 0.2079, 0.4689, 0.5281], ["Al", 0.7026, 0.0064, 0.8956], ["O", 0.1758, 0.6638, 0.5775], ["Ga", 0.035, 0.5788, 0.7596], ["Al", 0.4374, 0.3841, 0.6029], ["O", 0.6474, 0.5822, 0.725], ["O", 0.8862, 0.2636, 0.8241], ["Ga", 0.6124, 0.5545, 0.8561], ["O", 0.4239, 0.0786, 0.8687], ["O", 0.058, 0.585, 0.8184], ["Ga", 0.8863, 0.3924, 0.9191], ["O", 0.6339, 0.7792, 0.7905], ["Al", 0.0558, 0.963, 0.8525], ["O", 0.7877, 0.0264, 0.946], ["O", 0.9734, 0.2833, 0.7333], ["Ga", 0.4065, 0.3712, 0.7036], ["O", 0.8575, 0.7285, 0.8311], ["O", 0.1602, 0.4427, 0.9392], ["O", 0.2909, 0.4653, 0.8368], ["O", 0.6246, 0.1917, 0.6459], ["O", 0.4314, 0.7299, 0.7392], ["O", 0.2512, 0.0907, 0.7894], ["O", 0.5918, 0.4126, 0.6004], ["O", 0.7669, 0.1669, 0.5842], ["Ga", 0.2084, 0.598, 0.8384], ["O", 0.6134, 0.6259, 0.4621], ["O", 0.7441, 0.3356, 0.9018], ["Ga", 0.2791, 0.8061, 0.8756], ["O", 0.8634, 0.9738, 0.6223], ["Ga", 0.221, 0.5716, 0.7004], ["O", 0.5323, 0.426, 0.8794], ["Al", 0.3852, 0.8818, 0.5143], ["Ga", 0.2895, 0.7583, 0.7676], ["O", 0.8472, 0.5609, 0.6888], ["O", 0.417, 0.3116, 0.6507], ["O", 0.168, 0.1307, 0.5791], ["O", 0.4174, 0.0665, 0.6092], ["O", 0.0902, 0.4831, 0.712], ["Ga", 0.119, 0.9764, 0.5594], ["O", 0.5633, 0.7221, 0.962], ["O", 0.9995, 0.0786, 0.7567], ["O", 0.8185, 0.1102, 0.6863], ["O", 0.6211, 0.2959, 0.808], ["O", 0.5445, 0.2634, 0.9526], ["O", 0.3756, 0.5263, 0.6994], ["Al", 0.6819, 0.5236, 0.5767], ["O", 0.3876, 0.285, 0.5639], ["Ga", 0.77, 0.8445, 0.6163], ["Ga", 0.1342, 0.9894, 0.767], ["O", 0.3759, 0.523, 0.5944], ["Ga", 0.4163, 0.7055, 0.6797], ["Ga", 0.5593, 0.6563, 0.7667], ["O", 0.036, 0.1085, 0.8351], ["O", 0.0549, 0.8826, 0.8045], ["O", 0.1178, 0.6203, 0.9817], ["O", 0.9122, 0.9287, 0.4697], ["O", 0.7464, 0.3338, 0.7256], ["O", 0.3836, 0.0994, 0.7009], ["Ga", 0.3742, 0.1758, 0.7568], ["Ga", 0.2817, 0.095, 0.8487], ["O", 0.9706, 0.927, 0.6977], ["O", 0.9818, 0.2677, 0.9027], ["O", 0.3819, 0.8674, 0.9907], ["O", 0.891, 0.5129, 0.7765], ["Al", 0.6108, 0.3775, 0.9256], ["O", 0.101, 0.2047, 0.9709], ["O", 0.2764, 0.2955, 0.7268], ["O", 0.2165, 0.2383, 0.873], ["Al", 0.5676, 0.8043, 0.9169], ["O", 0.5258, 0.5365, 0.8051], ["Ga", 0.3323, 0.3741, 0.5159], ["Ga", 0.734, 0.0747, 0.6331], ["Ga", 0.7407, 0.289, 0.8461], ["O", 0.4413, 0.8689, 0.6729], ["O", 0.8159, 0.2181, 0.4946], ["O", 0.5388, 0.6518, 0.6461], ["Ga", 0.0745, 0.6058, 0.9254], ["O", 0.8091, 0.9084, 0.7618], ["Al", 0.9064, 0.8749, 0.5213], ["Ga", 0.139, 0.2836, 0.9225], ["O", 0.1974, 0.6348, 0.7534], ["O", 0.4954, 0.0014, 0.7652], ["O", 0.252, 0.8977, 0.7411], ["O", 0.2043, 0.9496, 0.8659], ["O", 0.398, 0.7856, 0.594], ["Al", 0.9317, 0.423, 0.5468], ["O", 0.1787, 0.3758, 0.6206], ["O", 0.0561, 0.8233, 0.5323], ["O", 0.9519, 0.4883, 0.4983], ["Ga", 0.8986, 0.5634, 0.8366], ["Ga", 0.8811, 0.1586, 0.5422], ["Al", 0.8829, 0.881, 0.9306], ["Ga", 0.6488, 0.9645, 0.7836], ["O", 0.3527, 0.3821, 0.9815], ["Ga", 0.784, 0.4874, 0.7357], ["Ga", 0.9258, 0.7686, 0.6897], ["O", 0.3072, 0.0466, 0.9467], ["Ga", 0.4737, 0.9123, 0.6155], ["O", 0.3725, 0.2719, 0.8078], ["O", 0.1097, 0.1032, 0.4638], ["O", 0.5961, 0.703, 0.8739], ["O", 0.2986, 0.7326, 0.8234], ["O", 0.5055, 0.2756, 0.7362], ["O", 0.4009, 0.9333, 0.4634], ["O", 0.9688, 0.7207, 0.7423], ["O", 0.6119, 0.1012, 0.4645], ["Ga", 0.9154, 0.8103, 0.7859], ["Ga", 0.1412, 0.7526, 0.6245], ["O", 0.77, 0.7806, 0.6698], ["Ga", 0.4814, 0.3827, 0.8237], ["O", 0.1867, 0.6746, 0.89], ["O", 0.8813, 0.8732, 0.9883], ["Ga", 0.3237, 0.1306, 0.564], ["O", 0.1121, 0.9126, 0.6163], ["O", 0.7802, 0.4189, 0.5587], ["Ga", 0.7093, 0.7925, 0.8447], ["Al", 0.9934, 0.2116, 0.7895], ["O", 0.2516, 0.6959, 0.6648], ["Ga", 0.8736, 0.2632, 0.688], ["O", 0.2865, 0.9791, 0.5411], ["O", 0.7621, 0.5957, 0.6162], ["O", 0.7937, 0.8203, 0.5609], ["O", 0.749, 0.8423, 0.9035], ["Ga", 0.0864, 0.2517, 0.6051], ["Ga", 0.4677, 0.1574, 0.6547], ["Al", 0.152, 0.703, 0.5244], ["O", 0.9594, 0.0171, 0.5446], ["O", 0.6793, 0.4905, 0.9554], ["O", 0.1207, 0.6447, 0.4708], ["O", 0.9522, 0.5272, 0.8957], ["Al", 0.4234, 0.9978, 0.9143], ["O", 0.7689, 0.1322, 0.8722], ["O", 0.9828, 0.2793, 0.5591], ["Ga", 0.6539, 0.7739, 0.531], ["O", 0.2852, 0.7605, 0.5003], ["Ga", 0.7211, 0.3086, 0.6065], ["Ga", 0.9091, 0.532, 0.6349], ["O", 0.986, 0.7531, 0.9392], ["O", 0.1178, 0.312, 0.7922], ["O", 0.9986, 0.5061, 0.5876]]}, "definitions": "The barrier for holes is the channel's valence edge less the insulator's, and that for electrons is the insulator's conduction edge less the channel's. By our own rule, the glass's valence edge passes over one filled level for every 20 anions, which in oxides usually puts it 0.2 to 0.7 eV under the highest, and with nitrogen can put it further. Its conduction edge passes over up to as many empty levels that are spread over fewer than ten atoms.", "run_times": ["r²SCAN and HSE06 on the channel's crystal in our DFT code (8 atoms): 44 s on 16 vCPUs (Intel Xeon).", "melt, quench and vibrations of the glass with PET-MAD, 6 runs (125 atoms): 1,262 to 3,240 s each on 4 vCPUs (AMD EPYC, Intel Xeon).", "r²SCAN relaxation of the glass in our DFT code, 6 runs (125 atoms): 113 to 561 s each on 16 vCPUs (AMD EPYC, Intel Xeon).", "levels of the glass in our DFT code, once with HSE06 and twice with dielectric-dependent PBE0, 6 runs (125 atoms): 274 to 1,217 s each on 16 vCPUs (AMD EPYC, Intel Xeon).", "melt and quench of the insulator on the channel with PET-MAD, 10 runs (254 atoms): 747 to 1,841 s each on 16 vCPUs (AMD EPYC, Intel Xeon).", "r²SCAN relaxation of the stack in our DFT code, 10 runs (254 atoms): 224 to 431 s each on 16 vCPUs (AMD EPYC, Intel Xeon)."]}